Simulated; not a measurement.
{"formula": "MgAl2Te2Se2", "space_group": "P1", "property": "Bader charges", "method": {"name": "r²SCAN+rVV10, with Bader's analysis of the density", "program": "our DFT code", "known_error": "In our tests on over 100 crystals, our DFT code's and VASP's mean charges of an element differed by 0.01 e in the median, and by about 0.3 e at most, in perchlorates, where our DFT code's match a calculation with all the electrons."}, "notes": ["A Bader charge is not an oxidation state: in a salt it's usually smaller, and in an alloy it also counts how the atoms share the space.", "Our own script averages the atoms' charges, and gives any maximum of the density on a bond between two like atoms of a non-metal or metalloid to those atoms.", "The values leave out spin–orbit coupling.", "The remaining notes are on the crystal's structure and ground state.", "The gap in r²SCAN+rVV10 is typically 20 to 30% too narrow, by our tests."], "values": {"mean_charges_e": {"Mg": 1.62, "Al": 2.12, "Te": -1.4, "Se": -1.53}, "mean_basin_volumes_Å3": {"Mg": 7.3, "Al": 7.3, "Te": 48.5, "Se": 40.9}}, "structure": {"cell": {"a": 5.94, "b": 6.008, "c": 6.936, "alpha": 114.33, "beta": 114.49, "gamma": 90.23}, "sites": [["Mg", "1a", 0, 0, 0], ["Al", "1a", 0.2729, 0.7729, 0.4965], ["Al", "1a", 0.4985, 0.5416, 0.9941], ["Te", "1a", 0.1174, 0.1567, 0.7205], ["Te", "1a", 0.8696, 0.4176, 0.2728], ["Se", "1a", 0.3982, 0.8901, 0.2565], ["Se", "1a", 0.6092, 0.6337, 0.7338]], "relaxed_in": "r²SCAN+rVV10", "starting_structure": "a calculated one from the Open Quantum Materials Database"}, "ground_state": {"method": "r²SCAN+rVV10", "program": "our DFT code", "energy_above_hull_meV_per_atom": 15, "magnetic_order": "none"}, "run_times": {"this_property": ["Our DFT code, r²SCAN+rVV10 single point with Bader charges (7 atoms, 216 k-points): 17 s on 16 vCPUs (AMD EPYC)."]}}